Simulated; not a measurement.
{"formula": "LiCa2NpN4", "space_group": "I4/mmm", "property": "band gap", "method": {"name": "HSE06, without phonons or spin–orbit coupling, but for the values that name the coupling", "program": "dft", "known_error": "In our three tests on gaps that end in an empty f level, HSE06 without spin–orbit coupling lay 0 to 1.1 eV above the measured optical gap."}, "notes": ["The change that spin–orbit coupling makes to the gap is from HSE06 made self-consistent with it.", "Coordinates of k are in the reciprocal axes of the conventional cell.", "The remaining notes are on the crystal's structure and ground state.", "The ground state's two gaps alone don't show whether spin–orbit coupling has inverted the bands."], "structure": {"cell": {"a": 4.583, "c": 10.288}, "sites": [["Li", "2a", 0, 0, 0], ["Ca", "4d", 0, 0.5, 0.25], ["Np", "2b", 0, 0, 0.5], ["N", "4c", 0, 0.5, 0], ["N", "4e", 0, 0, 0.3124]], "relaxed_in": "r²SCAN", "starting_structure": "a calculated one from the Alexandria database"}, "values": {"band_gap_eV": 1.21, "gap_type": "direct", "valence_top_at": "zone-boundary point k = (0.5, 0.5, 0)", "conduction_bottom_at": "zone-boundary point k = (0.5, 0.5, 0)", "least_direct_gap_eV": 1.21, "band_gap_with_spin_orbit_eV": 0.57, "least_direct_gap_with_spin_orbit_eV": 0.57}, "ground_state": {"method": "r²SCAN", "program": "dft", "energy_above_hull_meV_per_atom": 63, "band_gap_eV": 0.31, "band_gap_with_spin_orbit_eV": 0.13, "magnetic_order": "none"}, "run_times": {"this_property": ["HSE06 single point with band energies (8 atoms, 147 k-points, bands at 4 k-points): 2.1 min on 16 vCPUs (Intel Xeon).", "HSE06+SOC single point with band energies, 2 runs (8 atoms, 147 k-points): 79 s (bands at 1 k-point) and 3.3 min (bands at 4 k-points) on 16 vCPUs.", "Together these used 1.8 vCPU-hours."]}}